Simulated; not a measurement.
{"formula": "C7H5NO5", "space_group": "P-1", "property": "orbital make-up of the electronic states", "method": {"name": "r²SCAN+rVV10, with Löwdin's projections of the states", "program": "our DFT code", "known_error": "In our tests on 61 crystals, our DFT code and VASP agreed within 0.05 eV on a centre and 1 point on a share nine times in ten, but another choice of orbitals often changes a share by 10 to 60% of itself, and typically moves a centre by 0.1 eV, or by 0.3 for an early metal's d and 0.7 for a metal's p."}, "notes": ["Our DFT code projects the states on free atoms' orbitals, made orthogonal by Löwdin's method, and our own script averages over energy, so counts and shares are approximate.", "A shell's centre is the mean energy of the middle 80% of its filled states, over all its element's atoms, and its marks are the means around their 10% and 90% points. Its count includes its share of the bonds, so a formally empty shell has one too.", "Energies are from the valence-band top, and states are counted down to −12 eV. A shell may have gaps between its marks, so its centre is a mean and needn't be a level. Weight in a distant band can pull a mark far out, and the centre too.", "The shares of the highest filled and the lowest empty state are means over any states that are degenerate with them. Those within 0.3 eV can differ, since a flatter band nearby can outweigh that state.", "The rest of the states lies in shells that aren't named, such as most elements' outer s, or in no orbital, as between the atoms.", "The remaining notes are on the crystal's structure and ground state.", "In a crystal of molecules, the gap in r²SCAN+rVV10 was typically 35 to 45% narrower than by G₀W₀ in our tests."], "caution": "Some of these results are doubtful; see the notes after them.", "values": {"filled_shells": {"C 2p": {"electrons_per_atom": 2.6, "centre_eV": -4.95, "lower_mark_eV": -9.6, "upper_mark_eV": -0.8}, "H 1s": {"electrons_per_atom": 0.6, "centre_eV": -6.37, "lower_mark_eV": -10.4, "upper_mark_eV": -3.2}, "O 2p": {"electrons_per_atom": 4.5, "centre_eV": -3.93, "lower_mark_eV": -8.5, "upper_mark_eV": -1.0}, "N 2p": {"electrons_per_atom": 1.8, "centre_eV": -7.52, "lower_mark_eV": -8.2, "upper_mark_eV": -5.9}}, "shares_within_0.3_eV_of_the_valence_band_top_percent": {"C 2p": 66, "O 2p": 32, "the rest": 1}, "shares_within_0.3_eV_of_the_conduction_band_bottom_percent": {"O 2p": 44, "C 2p": 27, "N 2p": 26, "the rest": 3}, "shares_of_the_highest_filled_state_percent": {"C 2p": 66, "O 2p": 32, "the rest": 1}, "shares_of_the_lowest_empty_state_percent": {"O 2p": 43, "C 2p": 29, "N 2p": 25, "the rest": 3}}, "structure": {"cell": {"a": 5.031, "b": 8.6, "c": 9.19, "alpha": 61.97, "beta": 74.94, "gamma": 83.73}, "sites": [["C", "2i", 0.0637, 0.2053, 0.1983], ["C", "2i", 0.0731, 0.7085, 0.5802], ["C", "2i", 0.0989, 0.1971, 0.3471], ["C", "2i", 0.1497, 0.6911, 0.8753], ["C", "2i", 0.2478, 0.1097, 0.1171], ["C", "2i", 0.2822, 0.6044, 0.6527], ["C", "2i", 0.3209, 0.5966, 0.7985], ["H", "2i", 0.0518, 0.7424, 0.0612], ["H", "2i", 0.2606, 0.1184, 0.4047], ["H", "2i", 0.4113, 0.5286, 0.5963], ["H", "2i", 0.4808, 0.5153, 0.857], ["H", "2i", 0.4486, 0.0475, 0.8647], ["O", "2i", 0.1575, 0.194, 0.6321], ["O", "2i", 0.1949, 0.6396, 0.358], ["O", "2i", 0.1958, 0.6772, 0.0168], ["O", "2i", 0.2343, 0.1271, 0.977], ["O", "2i", 0.4238, 0.0077, 0.2018], ["N", "2i", 0.0339, 0.7181, 0.4261]], "relaxed_in": "r²SCAN+rVV10", "starting_structure": "a measured one from the Crystallography Open Database"}, "ground_state": {"method": "r²SCAN+rVV10", "program": "our DFT code", "energy_above_hull_meV_per_atom": 349, "magnetic_order": "none"}, "notes_on_the_results": {"notes": ["What a shell has below the lowest energy that is counted, as in the 2s bands of N, O and F, is left out, so its count can be short. That limit may run through a band here, so the marks and centres of H 1s may depend on it."]}, "run_times": {"this_property": ["Our DFT code, r²SCAN+rVV10 single point with density of states (36 atoms, 80 k-points, 672-point k-mesh for the density of states): 56 s on 16 vCPUs (AMD EPYC)."]}}